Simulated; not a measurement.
{"formula": "Sr4Ta2O9", "space_group": "P6_3/m", "property": "Seebeck coefficient against doping and temperature", "of": {"carriers": "holes"}, "method": {"name": "Boltzmann equation at a constant relaxation time, on r²SCAN's bands with spin–orbit coupling", "program": "The DFT code and BoltzTraP2 26.3.1", "known_error": "In our only tests with gaps over 1 eV in r²SCAN, on three oxides and TiCoSb, whose gaps reach 2.2 eV, it fell short of all 14 measured coefficients, typically by a third. Our checks add no k-points between the lines that a note describes, so a value can occasionally be off by several times what they show, above all where many bands cross near an edge, as in a supercell."}, "notes": ["Each mass is that of one parabolic band with as many holes and the same conductivity or Seebeck coefficient.", "The values without an axis are for grains of all orientations side by side.", "While one sign of carrier conducts, the coefficient depends on how the relaxation time changes with energy, and not on its length. The second set of values has scattering in proportion to the density of states, which in doped crystals missed measurements by more, nearly always falling short, and sometimes had the wrong sign.", "Doping only moves the Fermi level in the static crystal's bands, which is crude at 10²¹ per cm³. Phonon drag and polarons are left out, and whether the crystal can be so doped or so heated isn't calculated.", "The remaining notes are on the crystal's structure and ground state.", "In a wide-gap oxide of Ti, V, Nb, Ta, Mo or W, the gap in r²SCAN is typically 0 to 15% below the measured edge of absorption, by our tests."], "caution": "Some of these results are doubtful; see the notes after them.", "structure": {"cell": {"a": 5.885, "c": 15.69}, "sites": [["Sr", "2a", 0, 0, 0.25], ["Sr", "2b", 0, 0, 0], ["Sr", "4f", "1/3", "2/3", 0.1375], ["Ta", "4f", "1/3", "2/3", 0.6548], ["O", "6h", 0.4495, 0.04, 0.25], ["O", "12i", 0.0823, 0.3506, 0.6029]], "relaxed_in": "r²SCAN", "starting_structure": "a calculated one from the Alexandria database"}, "values": {"net_doping_per_cm3": [1e+18, 1e+19, 1e+20, 1e+21], "seebeck_coefficient_microvolt_per_K": {"300 K": [759, 561, 362, 164], "600 K": [805, 607, 408, 208], "900 K": [839, 641, 442, 244]}, "seebeck_coefficient_with_scattering_by_density_of_states_microvolt_per_K": {"300 K": [724, 526, 329, 140], "600 K": [795, 596, 398, 201], "900 K": [831, 632, 434, 236]}, "seebeck_coefficient_by_axis_microvolt_per_K": {"a": {"300 K": [761, 563, 365, 165], "600 K": [804, 605, 406, 206], "900 K": [835, 637, 438, 239]}, "c": {"300 K": [null, null, null, null], "600 K": [null, null, null, null], "900 K": [null, null, null, null]}}, "conductivity_over_relaxation_time_1e18_per_ohm_m_s": {"300 K": [0.0039, 0.039, 0.39, 3.4], "600 K": [0.0022, 0.022, 0.22, 2.0], "900 K": [0.0015, 0.015, 0.15, 1.4]}, "conductivity_over_relaxation_time_by_axis_1e18_per_ohm_m_s": {"a": {"300 K": [0.0051, 0.051, 0.5, 4.4], "600 K": [0.0029, 0.029, 0.29, 2.6], "900 K": [0.002, 0.02, 0.2, 1.8]}, "c": {"300 K": [null, null, null, null], "600 K": [null, null, null, null], "900 K": [null, null, null, null]}}, "fermi_level_below_the_valence_band_top_eV": {"300 K": [-0.18, -0.12, -0.06, 0.01], "600 K": [-0.41, -0.29, -0.17, -0.04], "900 K": [-0.65, -0.47, -0.3, -0.11]}, "conductivity_mass_in_electron_masses": {"300 K": [7.2, 7.2, 7.3, 8.3], "600 K": [13, 13, 13, 14], "900 K": [18, 18, 18, 20]}, "seebeck_mass_in_electron_masses": {"300 K": [7.8, 7.8, 7.7, 7.0], "600 K": [5.6, 5.6, 5.5, 5.1], "900 K": [4.9, 4.9, 4.8, 4.6]}, "highest_power_factor_over_relaxation_time_1e10_W_per_m_K2_s": {"300 K": 9.4, "600 K": 8.7, "900 K": 8.6}, "doping_at_that_power_factor_per_cm3": {"300 K": 7e+20, "600 K": 1e+21, "900 K": 1e+21}, "seebeck_coefficient_at_that_power_factor_microvolt_per_K": {"300 K": 194, "600 K": 208, "900 K": 244}, "gap_of_these_bands_eV": 4.85}, "ground_state": {"method": "r²SCAN", "program": "dft", "energy_above_hull_meV_per_atom": 7, "magnetic_order": "none"}, "notes_on_the_results": {"notes": ["The holes are so heavy that they may hop rather than move in bands, which the calculation assumes.", "The bands have a gap of 4.85 eV, against a gap of 4.88 eV without spin–orbit coupling.", "The sums count the calculated bands' states within 1.2 eV of the band edges, with BoltzTraP2's limit on the Fermi function's argument (fd._FD_XMAX) set to 60. For the second set, our script finds the mean squared velocity at each energy in bins of 0.005 meV, on up to eight randomly shifted k-meshes.", "BoltzTraP2 interpolated the bands from 70 k-points that symmetry leaves distinct, and misses further points near the edges by about 2 meV. The crystal's lattice planes lie up to 15.7 Å apart, so each k-point near a band edge was put on a line of 12 across the zone, at right angles to those planes. As a check, the sums were repeated with lines of half as many, and with a Fourier series that is smoother from one line to the next, each time with other random shifts. That changes the given tables of Seebeck coefficients and conductivities by 3% or less, with a coefficient's size taken as at least 86 μV/K and at most 500. Any that it changes by over 5%, or doesn't give, is null, as is an axis's coefficient wherever its conductivity is. So is any mass or power factor that rests on one, or itself changes by over 10%, or whose best doping isn't settled.", "The highest power factor is sought among the dopings of 10¹⁷ to 10²¹ per cm³ that give the coefficient the carriers' own sign, and leave the Fermi level within 0.5 eV of the gap. At 600 and 900 K it is still rising at one of those limits.", "The remaining notes are on the crystal's structure and ground state.", "The crystal lies 7 meV per atom above another structure of this formula, one from Alexandria in space group P2_1/c."]}, "run_times": {"this_property": ["r²SCAN+SOC single point with band energies, 2 runs (30 atoms, 32 k-points): 25 s (bands at 18 k-points) and 70 s (bands at 43 k-points) on 16 vCPUs (AMD EPYC).", "r²SCAN+SOC single point with band energies (30 atoms, 32 k-points, bands at 55 k-points): 2.1 min on 16 vCPUs (Intel Xeon).", "BoltzTraP2, band interpolation and Boltzmann transport, 3 runs (30 atoms, 33 bands): from 18 s to 25 s (both of those: 70 irreducible k-points) on 4 vCPUs (AMD EPYC), summing to 66 s.", "Together these used 64 vCPU-minutes."]}}